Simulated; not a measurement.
{"formula": "Cu2CdSiSe4", "space_group": "Pmn2_1", "property": "point defect", "of": {"defect": "N on Se's site", "site": ["Se", "2a", 0, 0.2924, 0.1576]}, "method": {"name": "HSE06 supercell at one k-point, with the atoms held where r²SCAN left them after a search in PBEsol, and corrected for its size", "program": "VASP 6.6.1, with our DFT code for the band gap and the permittivities, and pydefect 0.10.1 for the correction", "known_error": "Only two deep acceptors' levels were checked, which were 0.06 and 0.13 eV deeper than measured; it binds localised holes less deeply than our study in r²SCAN, by up to 2 eV in the widest gaps."}, "notes": ["Charges from +1 to −1 were calculated, in a supercell of 48 atoms whose images lie 9.5 Å apart. There, at one mean-value k-point, away from Γ, VASP relaxed nine defect structures with PBEsol, and then, with r²SCAN, the best at each charge that the defect held. A relaxation stops, often at its first step in the second functional, once it is predicted to gain under 4 meV more in the first or 8 meV in the second, and that gain is counted. One that runs out of steps may have up to 50 meV left. The size correction (after Kumagai and Oba) uses a static permittivity of 10.0 to 11.0 by axis. Of three sites it is on the one that is lowest at a charge of −1, by 0.08 and 0.14 eV in PBEsol. Its other charges were started only there, and on another site its levels may differ.", "Only the nearest neighbours are listed, so longer bonds may be left out.", "The remaining notes are on the crystal's structure and ground state.", "r²SCAN puts Cu's and Ag's filled d levels too high, so such a compound's gap is typically 0.6 to 1.1 eV too narrow, and can close."], "values": {"host_band_gap_eV": 1.57, "stable_charges": [0, -1], "further_charges_may_be_stable": true, "transition_levels": [{"charges": "0/-1", "above_valence_band_eV": 0.35, "below_conduction_band_eV": 1.22}]}, "structure": {"cell": {"a": 8.016, "b": 6.809, "c": 6.569}, "sites": [["Cu", "4b", 0.2521, 0.1755, 0], ["Cd", "2a", 0, 0.6514, 0.0052], ["Si", "2a", 0, 0.3218, 0.5073], ["Se", "2a", 0, 0.2924, 0.1576], ["Se", "2a", 0, 0.6474, 0.6003], ["Se", "4b", 0.2277, 0.1572, 0.635]], "relaxed_in": "r²SCAN", "starting_structure": "a calculated one from the Materials Project"}, "ground_state": {"method": "r²SCAN", "program": "our DFT code", "energy_above_hull_meV_per_atom": 0, "magnetic_order": "none"}, "notes_on_the_results": {"notes": ["VASP then ran HSE06 on three of the defect's structures and on the perfect cell, with the atoms held. Those are the states that were stable in r²SCAN or might become so, and the hybrid hasn't tested any other charge. The valence-band top is the perfect cell's highest level, moved by r²SCAN's step from its k-point to the true top, and the gap of 1.6 eV is HSE06's by our DFT code.", "As the Fermi level rises through the gap, the defect's charge goes from 0 to −1. (0/−1) lies 0.35 eV above the valence-band top and 1.22 eV below the conduction-band bottom. No positive state was found to be stable in the gap (but no starting structure put a second hole into the first one's distortion).", "Counting from the valence-band top, the study from r²SCAN's energies, in the same gap, has (0/−1) at 0.38 eV. That study's energy at a charge of 0 isn't plain r²SCAN's, whose self-interaction tends to spread a carrier. The trapped hole's energy is taken from its orbital, as calculated in the same structure without that carrier.", "At a charge of −1, it has 1 Si at 1.68 Å, 2 Cu at 1.97 Å and 1 Cd at 2.24 Å, where Se had 1 Si at 2.31 Å, 2 Cu at 2.41 Å and 1 Cd at 2.64 Å, and lies 0.3 Å off the site. At a charge of 0, with one unpaired electron and 69% of the atoms' spin on two Cu and one N, it has 1 Si at 1.70 Å, 2 Cu at 1.93 Å and 1 Cd at 2.31 Å, where Se had 1 Si at 2.31 Å, 2 Cu at 2.41 Å and 1 Cd at 2.64 Å, and lies 0.3 Å off the site, and 2 Cu atoms have moved 0.7 Å towards the defect's site.", "With self-interaction taken out, the study in r²SCAN traps a hole 0.38 eV from the valence-band top, at a charge of 0. Methods can differ by half an eV or more on such a carrier, even on one structure."]}, "run_times": {"this_property": ["Our DFT code, r²SCAN single point (16 atoms, 36 k-points): 22 s on 4 vCPUs (AMD EPYC).", "Our DFT code, HSE06 single point with band energies (16 atoms, 54 k-points, bands at 1 k-point): 3.5 min on 16 vCPUs (AMD EPYC).", "Our DFT code, r²SCAN single point with band energies (16 atoms, 54 k-points, bands at 4 k-points): 33 s on 4 vCPUs (AMD EPYC).", "Our DFT code, r²SCAN DFPT Γ-point phonons, permittivity and Born charges with their ground state (16 atoms, 120 k-points, further k-points of its own for the field's response): 5.0 min on 16 vCPUs (AMD EPYC).", "pydefect, finite-size charge corrections, 13 runs: 2 s each on 4 vCPUs, summing to 26 s.", "Its runs, timed or not, include those on the perfect crystal, and the semilocal search for the defect's structures."]}}